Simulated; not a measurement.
{"material": "amorphous Ge₆S₅₀Te₄₄", "nominal_atomic_percent": {"Ge": 6.0, "S": 50.0, "Te": 44.0}, "how_its_cells_were_made": "A learned potential (a NEP) cooled 6 melts of about 100 atoms (starting temperature 1200 K) at 0.7 K/ps, under 0.3 GPa, and another, PET-MAD, annealed them. VASP, in r²SCAN+rVV10 without spin, then relaxed each glass's atoms and volume at 0 K. The melts were cooled under a load, which was chosen to bring six trial glasses near their measured densities. So fast a quench leaves more disorder than a real glass has, and the composition may really crystallise or unmix.", "cells": 6, "density": {"method": "The volume that VASP's r²SCAN+rVV10 gave after the learned potential's quench.", "known_error": "It was about 4% under the measured density in 32 chalcogenide glasses and films.", "g_per_cm3": 4.16}, "thermal_conductivity": {"method": "Calculated by the harmonic theory of Allen and Feldman, in r²SCAN+rVV10 without spin, by our plane-wave PAW DFT code. That relaxed each cell's atoms again at its volume, to 0.003 eV/Å, and found its force constants by perturbation theory, at 300 eV and Γ. They were interpolated to 4×4×4 wavevectors. The long-ranged forces of the Born charges are left out in every cell, and the levels there are smeared by 0.05 eV. A mode's diffusivity sums its couplings to the others by the heat flux, and we gave that sum's delta function a Gaussian's standard deviation of 0.39 to 0.42 meV, which is four spacings of the lower half of the modes. The modes have Bose–Einstein statistics, and the structure is frozen at every temperature. Anharmonicity, the long free paths of sound waves, any electrons' heat and a film's interfaces are left out.", "known_error": "It usually reads low, and it failed its check on changes. For about 35 chalcogenide glasses and films at room temperature, it gave a median of about 0.75 of the measured value, and 0.6 to 1.15 for eight in ten. Most bulk selenides read about 0.7, as did Ge₂Sb₂Te₅, the best-measured film, while one laboratory's films and two Te-rich glasses mostly read high. It followed the changes among bulk Ge–Ga–Se glasses, but among like tellurides it did worse than assuming none. Other temperatures are unchecked, and many such glasses soften or crystallise below 600 K.", "numerical_tests": "In tests on about ten chalcogenide cells, another k-point moved the value at 300 K by up to 4%, and the recommended 500 eV by about 1% at most. Leaving out the Born charges' forces lowered it by 2 to 6%. VASP's force constants, with our own sum, gave 7% more in one cell. Twice the atoms moved GeSe₂'s by −1 ± 3%.", "cautions": ["Some of these results are doubtful; see the notes after them."], "at_300_k_w_per_m_k": 0.139, "its_standard_error_over_the_cells": 0.005, "by_cell_at_300_k_w_per_m_k": {"1": 0.13, "2": 0.154, "3": 0.126, "4": 0.133, "5": 0.152, "6": 0.142}, "thermal_diffusivity_at_300_k_mm2_per_s": 0.111, "by_temperature_w_per_m_k": {"100 K": 0.128, "150 K": 0.135, "200 K": 0.137, "250 K": 0.139, "300 K": 0.139, "400 K": 0.14, "500 K": 0.141, "600 K": 0.141}, "notes_on_the_results": {"cautions": ["In cell 1, some interpolated modes away from Γ are imaginary, and are left out.", "Cell 1: Its response to a field was very uneven, or off by over 10% by the program's estimate, so it was run again without the field."]}}, "minimum_thermal_conductivity": {"method": "Cahill and Pohl's formula, for comparison, with the speeds of sound from Voigt's averages of VASP's r²SCAN+rVV10 elastic constants. For those a learned potential proposed how the ions follow a strain.", "known_error": "It reads high. For about 35 chalcogenides, the value at 300 K was a median 1.3 times the measured one, and 1.1 to 2.1 for eight in ten. Such cells' Young's moduli average about 14% under the measured ones, so the speeds are probably a little low.", "longitudinal_and_transverse_speeds_km_per_s": [2.27, 1.21], "at_300_k_w_per_m_k": 0.26, "at_high_temperature_w_per_m_k": 0.27}, "thermodynamics": {"method": "Our harmonic sums over the same r²SCAN+rVV10 modes of our DFT code, at constant volume.", "known_error": "They weren't checked against measurements. They leave out anharmonicity, expansion, the glass transition and the configurational entropy.", "heat_capacity_j_per_g_k": {"100 K": 0.217, "150 K": 0.258, "200 K": 0.281, "250 K": 0.295, "300 K": 0.303, "400 K": 0.312, "500 K": 0.317, "600 K": 0.32}, "vibrational_entropy_at_300_k_j_per_k_and_mole_of_atoms": 40.6, "zero_point_energy_mev_per_atom": 30.0}, "vibrations": {"method": "Our sums over the same harmonic r²SCAN+rVV10 modes and Allen–Feldman diffusivities of our DFT code, with the cells pooled. A participation ratio is 1 where all atoms share a mode's energy equally.", "known_error": "They weren't checked against measurements. In four cells of various glasses, VASP's wavenumbers agreed within about 5 cm⁻¹ (root mean square). So small a cell describes the lowest band poorly, and overstates a localised mode's participation ratio.", "columns": ["per cent of the modes", "their mean diffusivity in mm²/s", "per cent of the conductivity at 300 K", "their mean participation ratio at Γ"], "by_wavenumber_per_cm": {"0 to 50": [18.2, 0.286, 50.5, 0.36], "50 to 100": [24.1, 0.145, 33.5, 0.35], "100 to 150": [16.3, 0.065, 10.0, 0.24], "150 to 200": [12.7, 0.035, 4.1, 0.16], "200 to 250": [4.3, 0.013, 0.5, 0.06], "250 to 300": [6.2, 0.01, 0.5, 0.04], "300 to 350": [7.6, 0.009, 0.5, 0.05], "350 to 400": [4.7, 0.007, 0.2, 0.06], "400 to 450": [2.7, 0.004, 0.1, 0.04], "450 to 500": [2.7, 0.002, 0.0, 0.03], "500 to 550": [0.6, 0.0, 0.0, 0.02]}}, "run_times": ["r²SCAN+rVV10 relaxation, perturbation theory with a field and Allen–Feldman sums in our DFT code (100 atoms): 751 s on 16 vCPUs (AMD EPYC).", "r²SCAN+rVV10 relaxation, perturbation theory and Allen–Feldman sums in our DFT code, 6 runs (100 atoms): 656 to 1,025 s each on 16 vCPUs (AMD EPYC, Intel Xeon)."]}